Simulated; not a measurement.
{"formula": "Mn3Cr3Sn2O16", "space_group": "Cm", "property": "magnetic ordering temperature, exchange couplings and magnons", "method": {"name": "r²SCAN+U (U = 1.7 eV on Mn and 1 eV on Cr) fit to collinear orders' energies, with a classical Monte Carlo", "program": "The DFT code and UppASD 6.0.2", "known_error": "On oxides and fluorides with a U it was mostly too low, and came within a quarter of the measured ordering temperature for 7 of 9 in our first test but only 1 of 11 in a second, where it gave 0.1 to 2 times the measured one, and it was far too high for a ferromagnetic iodide."}, "notes": ["These values belong to the calculated collinear order, which may well not be the real one, and another order would have others.", "The couplings are from the energies of collinear orders, with the relaxed crystal held. 23 runs were made, in cells of up to 48 atoms. The k-meshes have 45 to 75 points.", "The Curie–Weiss temperature is much rougher than an ordering temperature, and can have the wrong sign where couplings compete.", "A coupling's neighbours are the number of such pairs that an atom of its first site has, on average.", "With a U the couplings and magnons may still be too strong. Classical spins order too low, which can hide that in the temperature.", "An element's sites are numbered as they come in the structure.", "The values leave out spin–orbit coupling.", "The remaining notes are on the crystal's structure and ground state.", "In our tests on oxides, the gap in r²SCAN with a U missed measured ones by 0.5 eV on average, and was about as often too wide as too narrow.", "r²SCAN+U can choose the wrong magnetic order, or give one to a crystal that really has none."], "caution": "Some of these results are doubtful; see the notes after them.", "values": {"curie_temperature_K": 57, "mean_field_temperature_K": 192, "curie_weiss_temperature_K": 156, "model_keeps_the_order": true, "magnon_bandwidth_meV": 83, "mean_spins_with_what_they_induce_μB": {"Mn1": 3.0, "Mn2": 3.0, "Cr1": 2.0, "Cr2": 2.0}, "chief_couplings": [{"pair": "Mn2–Mn2", "distance_Å": 2.84, "neighbours": 1, "J_meV": 14.2}, {"pair": "Mn2–Mn2", "distance_Å": 2.89, "neighbours": 1, "J_meV": 4.5}, {"pair": "Mn1–Cr2", "distance_Å": 2.86, "neighbours": 2, "J_meV": 13.9}, {"pair": "Mn1–Cr2", "distance_Å": 2.89, "neighbours": 2, "J_meV": 7.8}, {"pair": "Cr2–Cr2", "distance_Å": 2.87, "neighbours": 1, "J_meV": 19.6}, {"pair": "Cr2–Cr2", "distance_Å": 2.87, "neighbours": 1, "J_meV": 11.0}, {"pair": "Mn2–Cr1", "distance_Å": 2.88, "neighbours": 1, "J_meV": 11.9}, {"pair": "Mn2–Cr1", "distance_Å": 2.88, "neighbours": 1, "J_meV": 7.7}]}, "structure": {"cell": {"a": 9.97, "b": 5.731, "c": 9.358, "beta": 90.04}, "sites": [["Mn", "2a", 0, 0, 0], ["Mn", "4b", 0.0874, 0.2524, 0.4991], ["Cr", "2a", 0.3371, 0, 0.4922], ["Cr", "4b", 0.2513, 0.2499, 0.9949], ["Sn", "2a", 0.5048, 0, 0.7735], ["Sn", "2a", 0.8427, 0, 0.2755], ["O", "2a", 0.0142, 0, 0.3901], ["O", "2a", 0.1659, 0, 0.0985], ["O", "2a", 0.1691, 0, 0.5979], ["O", "2a", 0.3372, 0, 0.898], ["O", "2a", 0.5104, 0, 0.3921], ["O", "2a", 0.6546, 0, 0.6146], ["O", "2a", 0.695, 0, 0.1126], ["O", "2a", 0.8412, 0, 0.8904], ["O", "4b", 0.0919, 0.2437, 0.892], ["O", "4b", 0.2557, 0.2422, 0.3938], ["O", "4b", 0.4121, 0.2774, 0.1145], ["O", "4b", 0.432, 0.2219, 0.6127]], "relaxed_in": "r²SCAN+U (U = 1.7 eV on Mn and 1 eV on Cr)", "starting_structure": "a calculated one from the Alexandria database"}, "ground_state": {"method": "r²SCAN+U", "program": "dft", "energy_above_hull_meV_per_atom": 118, "magnetic_order": "ferromagnetic", "kind_of_order_is_decided_in_this_method": false}, "notes_on_the_results": {"notes": ["They are fitted to E = −Σ J e·e over pairs of unit vectors, so a positive J favours parallel spins. There are 16 couplings, out to 5.0 Å, which take in those of longer bonds. Of the couplings, 8 are too small to tell from none, and taken as none. The fit has no separate term for 4 bonds within that reach, the shortest at 4.99 Å, so their couplings are either missing or taken in by others. The fit misses the energies by 0.89 meV per spin, where those energies span 33 meV per spin. With only 9 of the couplings it misses by 1.1, so the others may be standing in for something else, and the results are rough.", "All of one atom's couplings add up to: Mn1 +43.3, Mn2 +38.4, Cr1 +39.3, Cr2 +52.3 meV.", "In the model this order is stable against every small turn, so no spiral, canting or other order lies lower.", "In one direction its order has next to no stiffness, since its layers or chains are hardly coupled or since couplings cancel, and a lone layer or chain of such spins never quite orders. So the Monte Carlo's figure is only an estimate: the temperature at which the order spreads across the finite sample that was simulated, or across one of its layers. Whether and where the real crystal orders would depend on its anisotropy and on quantum fluctuations, which are left out.", "The magnons are from linear spin-wave theory without anisotropy, and some spins twist almost freely, at least in one direction, so no stiffness is given for the long waves.", "With the same couplings, quantum spins that all had one S would have mean-field and Curie–Weiss temperatures (S + 1)/S times as large as these classical ones. But the model's moments differ in size, and if the real spins do too, no such factor holds.", "The remaining notes are on the crystal's structure and ground state.", "The magnetic order is undecided, since the lowest states are too close to rank with confidence."]}, "run_times": {"this_property": ["r²SCAN+U single point, 23 runs (spin-polarised): from 17 s (24 atoms, 75 k-points) to 65 s (48 atoms, 45 k-points) on 16 vCPUs (AMD EPYC), summing to 14 min.", "UppASD, classical Heisenberg Monte Carlo temperature scan with the model's ground state and spin waves (6 spins and 12 couplings per cell, supercells of some thousands of spins): 54 s on 16 vCPUs (AMD EPYC).", "Together these used 4.1 vCPU-hours."]}}